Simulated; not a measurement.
{"what": "Modifying a surface, as before an etch: added O, on bare Cu(100)", "coverage": "16 O atoms in the cell, which is 15.8 per nm², or 1 for each (1×1) cell of the unreconstructed face", "series": "The coverage changes, through 1, 4, 8, 12, 16 and 24 in the cell.", "method": "Plane-wave PAW DFT in our DFT code, with a smooth cutoff centred on 570 eV, a Γ-centred 3×3 mesh, a dipole correction, and Gaussian smearing of 0.2 eV, extrapolated to zero. Slabs and gases were relaxed in r²SCAN+rVV10. RPBE and rev-vdW-DF2 are single points on the r²SCAN+rVV10 structures and lattice, and of those only rev-vdW-DF2 has dispersion. The cell keeps the untreated lattice, so a modified layer can be strained. Energies have no zero-point, thermal or spin–orbit terms, and none is a barrier. Each slab's energy had a search for lower electronic states, spin-polarised ones included. Each gas is the lowest of a few shapes, in each functional's own lowest spin, which needn't be the measured ground state.", "starting_surface": "Cu₈₀, over 101.4 Å². The slab was cut from the bulk crystal, with 5 atomic layers. The lowest 2 are held at the bulk's places.", "search": "Basin hopping with short anneals, on the learned potentials PET-MAD-XS and PET-MAD-S (1.6), which have no spin, tried 27,813 structures, with the added atoms on the surface, in its bonds and beneath it. From the lowest, 200 more were tried on another learned potential. The lowest structures on like materials, at a lower coverage (repeated at other sites) and with other added elements were also tried here, first on a learned potential. The surface's own atoms could move, but none was added or lost. A structure didn't count if a molecule had come off, if two like added atoms had bonded, if one lay among the held atoms, or if it stood over 6 Å above the starting top. DFT calculated 23 of them and relaxed 14, with PET-MAD-S choosing the optimiser's steps. DFT ranked them without spin, apart from the few that had a search for lower states, and then tried 19 of the others again with spin. The lowest in this cell needn't be the real surface's form, nor one that it can reach.", "known_errors": "This kind's check against measurements passed for structures, and missed for energies and levels. In r²SCAN+rVV10, 25 bond lengths of adatoms on metals, Si and Ge were off by a mean 1.3% (0.03 Å), and the commonest site was right in all 30 layers, though for I on Ni(100) the lowest structure was a rebuilt one, and not the measured overlayer. It overbound H, O, Cl and I on metals by a mean 12% of the bond to the free atom (0.41 eV in 14 cases, against a mark of 8%), and by 28% in the four with a halogen. On those 14, rev-vdW-DF2 erred by 12% and RPBE by 5%. They take the lowest calculated coverage, which can be below the measured one. In r²SCAN+rVV10, eight changes of a work function, ionisation energy or electron affinity were off by a mean 38% (0.51 eV, against a mark of 25%), and 11 of 12 measured signs were right. The largest error was 87% (2.6 eV), for O on diamond, where the search found a rebuilt layer that the real surface needn't have. Against nine measured enthalpies of reactions among main-group gases, the bare electronic energies were off by a mean 2% (0.16 eV) in r²SCAN+rVV10, 8% in RPBE, 5% in rev-vdW-DF2 and 2% in HSE06. Against four of tungsten's fluorides, which also lack spin–orbit coupling, r²SCAN+rVV10 overbound by a mean 7% (0.9 eV). Removal energies haven't been checked against measurements, and aren't etch rates. They can jump by several eV between coverages, with how well the hole heals. Of about 1,600 whose remaining atoms another calculation also reached, a fifth were over 10% lower with the rest in its lowest known form. RPBE's removal energies can be far below the others'. In one test each on Si, TiN and HfO₂, relaxing the slabs in RPBE at its own volume raised them by 1, 5 and 19% (up to 0.65 eV), which closed under a fifth of that difference. A second search, twice as hard and from another seed, ended over 0.05 eV a cell above or below the first in 3 of 78 plain overlayers, and in 33 of 76 rebuilt layers. Those 33 differed by a median 3% of the mean reaction energy (0.04 eV), and four by over 10%. On the same structures and one k-point, VASP differed from our DFT code by a mean 0.7% in both 173 reaction energies (0.01 eV) and 100 removal energies (0.03 eV). Lower structures can still have been missed. A rebuilt layer's shift of levels depends on the structure that its search ended in, which all the methods share. In 76 such layers a second search moved it by a mean 22% (0.24 eV) in r²SCAN+rVV10, and by up to 2 eV, with a change of sign. It moved 78 plain overlayers' shifts by a mean 4%, and seven of those by 0.05 to 0.5 eV.", "doubts": ["Some of these results are doubtful; see the notes after them."], "lowest_structure_in_r²SCAN+rVV10": "Back bonds broken in the cell: 48. Added atoms that lie beneath a neighbour: 8. Atoms other than H, N, O, S and halogens that lie over 1.2 Å from the starting places that they best match: 8 Cu (up to 2.0 Å; 4 lifted by over 1.5 Å, and at most 1.7). With so many moved, another matching of the atoms could give far fewer broken and new bonds. New bonds among the surface's own atoms: 4 Cu–Cu.", "reaction_energies_eV (negative is downhill)": [{"reaction": "1/2 O₂(g) → O(surface)", "mean_from_the_starting_surface": {"r²SCAN+rVV10": -1.6, "RPBE": -0.94, "rev-vdW-DF2": -1.43}, "methods_on_its_sign": "they agree", "mean_from_12_to_16_in_the_cell": {"r²SCAN+rVV10": -1.2, "RPBE": -0.61, "rev-vdW-DF2": -1.07}}, {"reaction": "O(g) → O(surface)", "mean_from_the_starting_surface": {"r²SCAN+rVV10": -4.43, "RPBE": -3.83, "rev-vdW-DF2": -4.51}, "methods_on_its_sign": "they agree"}, {"reaction": "H₂O(g) → O(surface) + H₂(g)", "mean_from_the_starting_surface": {"r²SCAN+rVV10": 0.89, "RPBE": 1.42, "rev-vdW-DF2": 1.0}, "methods_on_its_sign": "they agree"}], "taking_off_an_atom": {"about": "The energy to take one atom of the surface into the gas, alone or with ligands from within 5 Å. PET-MAD-S ranked up to 12 unlike atoms that have enough within that reach, mostly with only their own and the nearest others, and DFT relaxed what the easiest of those left behind. That had no further search, so each value is an upper bound on its reaction's energy in this cell. A lone atom was taken from a modified site. Bonds and moves are net changes, since a like atom can drop into the hole. Only these products were tried.", "from_this_surface": [{"leaves_as": "Cu(g)", "its_unpaired_electrons_in_r²SCAN+rVV10": 1, "energy_eV": {"r²SCAN+rVV10": 4.64, "RPBE": 3.55, "rev-vdW-DF2": 4.36}, "methods_on_the_sign": "they agree", "bonds_cut": {"Cu–O": 3, "Cu–Cu": 4}, "net_bonds_gained_by_the_rest": {"Cu–Cu": -4}, "atoms_tried": 4, "largest_move_of_the_rest_Å": 1.37, "doubts": ["Some of these results are doubtful; see the notes after them."], "notes_on_the_results": {"doubts": ["In rev-vdW-DF2 the program warned of: unconfirmed state."]}}, {"leaves_as": "CuO(g)", "its_unpaired_electrons_in_r²SCAN+rVV10": 1, "energy_eV": {"r²SCAN+rVV10": 5.31, "RPBE": 3.21, "rev-vdW-DF2": 4.58}, "methods_on_the_sign": "they agree", "bonds_cut": {"Cu–Cu": 6, "Cu–O": 3}, "net_bonds_gained_by_the_rest": {"Cu–O": -1}, "its_ligands": "It had 1 of its 1 ligand already.", "atoms_tried": 4, "largest_move_of_the_rest_Å": 1.73, "doubts": ["Some of these results are doubtful; see the notes after them."], "notes_on_the_results": {"doubts": ["It's magnetic in r²SCAN+rVV10 (4.5 μB over all atoms) but hardly or not at all in RPBE, so that may be r²SCAN's known excess of magnetism.", "In RPBE the program warned of: unconfirmed state."]}}], "from_the_starting_surface": [{"leaves_as": "Cu(g)", "its_unpaired_electrons_in_r²SCAN+rVV10": 1, "energy_eV": {"r²SCAN+rVV10": 4.73, "RPBE": 3.5, "rev-vdW-DF2": 4.13}, "methods_on_the_sign": "they agree", "bonds_cut": {"Cu–Cu": 8}, "atoms_tried": 1, "largest_move_of_the_rest_Å": 0.03}]}, "the_modified_layer": {"about": "All in r²SCAN+rVV10, as means over each group. For the surface's own atoms, two numbers are the values before and after the modification. Bonds are judged by distance. A back bond joins two of the starting surface's atoms, other than H and terminal groups, and counts as broken once it's 25% longer or another atom has gone into it. ICOHP (more negative for a stronger covalent bond, and not a bond energy) and the bond order ICOBI come from our DFT code's own, still provisional projection, and compare only between bonds of the same elements. Bader's charges are left out where their basins are in doubt. Löwdin's depend on the projection, and show only trends.", "added_atoms": [{"atoms": "8 O, bonded to 3 Cu", "height_over_those_Å": 0.49, "Bader_charge_e": -1.07, "Löwdin_charge_e": -1.0, "O–Cu": {"length_Å": 1.817, "ICOHP_eV": -3.11, "ICOBI": 0.39}}, {"atoms": "4 O, bonded to 4 Cu, with at least one of those over 0.6 Å above it", "height_over_those_Å": 0.11, "Bader_charge_e": -1.09, "Löwdin_charge_e": -1.04, "O–Cu": {"length_Å": 1.938, "range_Å": [1.83, 2.03], "ICOHP_eV": -2.07, "ICOBI": 0.25}}, {"atoms": "4 O, bonded to 5 Cu, with at least one of those over 0.6 Å above it", "height_over_those_Å": 0.54, "Bader_charge_e": -1.1, "Löwdin_charge_e": -1.05, "O–Cu": {"length_Å": 2.022, "range_Å": [1.88, 2.16], "ICOHP_eV": -1.61, "ICOBI": 0.19}}], "lowest_and_highest_added_atom_over_the_starting_top_Å": [-0.73, 1.71], "mean_distance_to_the_nearest_like_added_atom_Å": {"O": 2.92}, "the_surface's_atoms": [{"atoms": "8 Cu, bonded to 1 O of the added atoms", "rise_Å": -0.02, "Bader_charge_e": [0.02, 0.23], "change_of_Löwdin_charge_e": 0.17, "back_bonds_an_atom": {"before": 12.0, "kept": 10.0, "broken": 2.0}, "kept_back_bonds": {"to": "Cu", "length_Å": [2.513, 2.545], "ICOHP_eV": [-0.81, -0.75], "ICOBI": [0.103, 0.101]}}, {"atoms": "16 Cu, bonded to 2 O of the added atoms", "rise_Å": 0.3, "Bader_charge_e": [0.0, 0.53], "change_of_Löwdin_charge_e": 0.43, "size_of_the_Hirshfeld_moment_μB": [0, 0.07], "back_bonds_an_atom": {"before": 10.0, "kept": 7.2, "broken": 2.8, "new": {"Cu": 0.2}}, "kept_back_bonds": {"to": "Cu", "length_Å": [2.512, 2.623], "ICOHP_eV": [-0.87, -0.62], "ICOBI": [0.115, 0.085]}}, {"atoms": "4 lifted Cu, bonded to 2 O of the added atoms", "rise_Å": 1.67, "Bader_charge_e": [-0.02, 0.76], "change_of_Löwdin_charge_e": 0.62, "size_of_the_Hirshfeld_moment_μB": [0, 0.19], "back_bonds_an_atom": {"before": 8.0, "kept": 3.0, "broken": 5.0}, "kept_back_bonds": {"to": "Cu", "length_Å": [2.517, 2.599], "ICOHP_eV": [-1.09, -0.45], "ICOBI": [0.152, 0.086]}}, {"atoms": "4 Cu, bonded to 3 O of the added atoms", "rise_Å": 1.44, "Bader_charge_e": [-0.02, 0.92], "change_of_Löwdin_charge_e": 0.81, "size_of_the_Hirshfeld_moment_μB": [0, 0.39], "back_bonds_an_atom": {"before": 8.0, "kept": 4.0, "broken": 4.0, "new": {"Cu": 1.0}}, "kept_back_bonds": {"to": "Cu", "length_Å": [2.518, 2.708], "ICOHP_eV": [-1.09, -0.3], "ICOBI": [0.152, 0.063]}}], "broken_back_bonds_in_the_cell": 48, "the_cell's_net_and_summed_absolute_moments_μB": {"after": [4.89, 4.9]}}, "levels_eV": {"work_function_before_and_after": {"r²SCAN+rVV10": [4.59, 5.7], "RPBE": [4.34, 5.4], "rev-vdW-DF2": [4.76, 5.86]}, "its_change": {"r²SCAN+rVV10": 1.1, "RPBE": 1.06, "rev-vdW-DF2": 1.1}}, "other_structures": {"others_that_r²SCAN+rVV10_relaxed_to_within_0.01_to_0.2_eV_a_cell": 3, "some_with_other_sites_or_bonds (which needn't be the next lowest)": [{"r²SCAN+rVV10_energy_above_this_one_eV_a_cell": 0.13, "added_atoms": "8 O bonded to 4 Cu; 8 O bonded to 5 Cu, with at least one of those over 0.6 Å above it. Broken bonds of the surface's own: 64."}, {"r²SCAN+rVV10_energy_above_this_one_eV_a_cell": 0.14, "added_atoms": "8 O bonded to 3 Cu; 7 O bonded to 5 Cu, with at least one of those over 0.6 Å above it; 1 O bonded to 4 Cu, with at least one of those over 0.6 Å above it. Broken bonds of the surface's own: 52. New ones: 5."}, {"r²SCAN+rVV10_energy_above_this_one_eV_a_cell": 1.09, "added_atoms": "7 O bonded to 4 Cu; 7 O bonded to 5 Cu, with at least one of those over 0.6 Å above it; 2 O bonded to 4 Cu, with at least one of those over 0.6 Å above it. Broken bonds of the surface's own: 50."}]}, "structure": {"about": "Relaxed in r²SCAN+rVV10, in Cartesian Å, and without its 32 deepest atoms.", "cell": [[10.07, 0.0, 0.0], [0.0, 10.07, 0.0], [0.0, 0.0, 27.0]], "added": ["O 8.28 4.08 10.80", "O 3.24 9.11 10.80", "O 8.28 9.11 10.80", "O 3.24 4.08 10.80", "O 0.81 1.55 10.78", "O 5.84 6.59 10.78", "O 5.84 1.55 10.78", "O 0.80 6.59 10.78", "O 5.29 3.70 8.84", "O 5.29 8.74 8.84", "O 0.25 3.70 8.84", "O 0.25 8.74 8.84", "O 8.62 1.28 8.36", "O 3.59 6.32 8.36", "O 8.62 6.32 8.36", "O 3.59 1.28 8.36"], "others": ["Cu 9.54 5.37 10.75", "Cu 4.51 0.33 10.75", "Cu 9.55 0.33 10.75", "Cu 4.51 5.37 10.75", "Cu 9.59 2.83 10.52", "Cu 4.56 7.86 10.52", "Cu 4.56 2.83 10.52", "Cu 9.59 7.86 10.52", "Cu 2.23 1.38 9.66", "Cu 7.26 6.42 9.66", "Cu 7.26 1.38 9.66", "Cu 2.23 6.41 9.66", "Cu 6.93 3.91 9.62", "Cu 1.89 8.95 9.62", "Cu 6.93 8.95 9.61", "Cu 1.89 3.91 9.61", "Cu 0.01 5.03 7.43", "Cu 5.05 10.07 7.43", "Cu 5.05 5.03 7.43", "Cu 0.01 10.07 7.43", "Cu 5.05 7.50 7.37", "Cu 5.05 2.46 7.37", "Cu 0.01 7.50 7.37", "Cu 0.01 2.46 7.37", "Cu 7.53 5.03 7.34", "Cu 2.49 5.03 7.34", "Cu 2.49 10.07 7.34", "Cu 7.53 10.07 7.34", "Cu 7.53 2.57 7.33", "Cu 2.49 7.60 7.33", "Cu 2.49 2.57 7.33", "Cu 7.53 7.60 7.33", "Cu 6.29 3.78 5.61", "Cu 6.29 8.82 5.61", "Cu 1.25 3.78 5.61", "Cu 1.25 8.82 5.61", "Cu 6.28 1.25 5.57", "Cu 6.28 6.29 5.57", "Cu 1.24 6.29 5.57", "Cu 1.24 1.25 5.57", "Cu 3.78 3.78 5.57", "Cu 3.78 8.82 5.57", "Cu 8.82 3.78 5.57", "Cu 8.82 8.82 5.57", "Cu 3.79 6.29 5.54", "Cu 3.79 1.26 5.54", "Cu 8.83 6.29 5.54", "Cu 8.83 1.26 5.54"]}, "notes_on_the_results": {"doubts": ["It's magnetic in r²SCAN+rVV10 (4.9 μB over all atoms) but hardly or not at all in RPBE, so that may be r²SCAN's known excess of magnetism."]}, "run_times": ["r²SCAN+rVV10 relaxation of the starting surface in our DFT code, with other functionals' single points (80 atoms): 1,246 s on 16 vCPUs (AMD EPYC).", "r²SCAN+rVV10 relaxations of a gas in our DFT code, with other functionals' single points, 6 runs (1 to 3 atoms): 29 to 800 s each on 8 vCPUs (AMD EPYC).", "relaxations with the treatment undone, on the learned potential PET-MAD-S (1.6): 59 s on 32 vCPUs (Intel Xeon).", "r²SCAN+rVV10 relaxations of the surfaces that products leave behind, in our DFT code, with other functionals' single points, 2 runs (79 to 94 atoms): 640 to 10,321 s each on 32 vCPUs (AMD EPYC, Intel Xeon).", "basin hopping on the learned potentials PET-MAD-XS and PET-MAD-S (1.6), 2 runs (96 atoms): 1,908 to 2,430 s each on 16 vCPUs (AMD EPYC, Intel Xeon).", "random changes to structures, with no calculation: 5 s on 4 vCPUs (AMD EPYC).", "relaxations with a learned potential, and not DFT, 4 runs (96 atoms): 2 to 40 s each on one shared H100.", "r²SCAN+rVV10 relaxations of a coverage's candidates in our DFT code, with other functionals' single points, 5 runs (96 atoms): 1,989 to 10,276 s each on 32 vCPUs (AMD EPYC, Intel Xeon, Intel Xeon 6975P-C)."]}